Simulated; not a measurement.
{"formula": "Hf6N", "space_group": "P-31m", "property": "phonon spectrum", "method": {"name": "harmonic phonons by finite displacements in r²SCAN", "program": "The DFT code for the forces and phonopy 4.13 for the interpolation, with our own scripts for the force constants and sums", "known_error": "In our tests on crystals that r²SCAN makes metals without moments, the entropy at 298 K was typically 2% from the measured one and at worst 13% too low (13 crystals), the highest optical frequency at Γ, without any longitudinal shift, typically 4% and at worst 14% (14), and the zone's boundary wasn't tested."}, "notes": ["The force constants are from frozen waves at 6 distinct wavevectors, on a superlattice that is at least 11 Å across.", "The electrons are smeared by 0.15 eV, which weakens any anomaly that comes from the Fermi surface.", "The sums over the modes are given whether or not the crystal survives to each temperature, and leave out anharmonicity, thermal expansion and the electrons' part.", "The k-points can move a metal's low modes far: in our tests a denser mesh raised one by half in one metal, and made a large imaginary one real in another.", "An instability that the Fermi surface causes between the calculated wavevectors could be missed, as could a weak one to a uniform strain.", "The Debye temperature is that of a Debye spectrum with the same mean frequency, and can lie far from the usual one, which rests on the sound waves.", "The dispersion's lines are in the reciprocal axes of the conventional cell, and run from Γ up to the wave that doubles the primitive cell. A point with * is interpolated, which is least sure for the lowest branches, and can make a real mode imaginary.", "The values leave out spin–orbit coupling."], "caution": "The crystal's structure or ground state is in some doubt; see the notes after the results.", "values": {"has_imaginary_modes": false, "highest_frequency_cm-1": 496, "optical_frequencies_at_gamma_cm-1": [96, 96, 104, 104, 108, 108, 118, 124, 130, 130, 133, 133, 146, 157, 192, 489, 493, 493], "frequencies_at_zone_boundary_cm-1": {"A": [66, 66, 68, 68, 84, 84, 107, 107, 116, 121, 137, 138, 154, 154, 154, 154, 166, 184, 491, 492, 492], "M": [68, 73, 78, 83, 93, 95, 111, 114, 115, 118, 123, 126, 127, 133, 135, 144, 154, 173, 484, 493, 495], "L": [76, 87, 88, 95, 101, 105, 112, 115, 123, 125, 128, 131, 140, 141, 146, 150, 157, 180, 486, 490, 496]}, "dispersion_cm-1": {"(ζ, 0, 0)": {"ζ = 0": [0, 0, 0, 96, 96, 104, 104, 108, 108, 118, 124, 130, 130, 133, 133, 146, 157, 192, 489, 493, 493], "ζ = 1/8*": [21, 23, 36, 97, 98, 103, 103, 106, 108, 118, 120, 129, 131, 134, 135, 145, 157, 190, 488, 493, 493], "ζ = 1/4*": [41, 45, 67, 94, 98, 98, 105, 108, 111, 115, 122, 126, 129, 136, 137, 141, 155, 184, 487, 493, 494], "ζ = 3/8*": [59, 63, 84, 86, 90, 96, 109, 112, 114, 118, 121, 122, 131, 134, 136, 141, 154, 177, 485, 493, 495], "ζ = 1/2": [68, 73, 78, 83, 93, 95, 111, 114, 115, 118, 123, 126, 127, 133, 135, 144, 154, 173, 484, 493, 495]}, "(ζ, ζ, 0)": {"ζ = 0": [0, 0, 0, 96, 96, 104, 104, 108, 108, 118, 124, 130, 130, 133, 133, 146, 157, 192, 489, 493, 493], "ζ = 1/6*": [47, 49, 76, 90, 94, 100, 107, 108, 113, 115, 121, 129, 129, 133, 138, 141, 155, 182, 486, 493, 493], "ζ = 1/4*": [65, 66, 78, 87, 95, 97, 112, 114, 116, 117, 121, 126, 130, 132, 136, 142, 152, 174, 485, 493, 493], "ζ = 1/3*": [67, 74, 80, 80, 97, 97, 114, 114, 121, 122, 122, 123, 123, 132, 143, 143, 146, 171, 485, 493, 493], "ζ = 1/2": [68, 73, 78, 83, 93, 95, 111, 114, 115, 118, 123, 126, 127, 133, 135, 144, 154, 173, 484, 493, 495]}, "(0, 0, ζ)": {"ζ = 0": [0, 0, 0, 96, 96, 104, 104, 108, 108, 118, 124, 130, 130, 133, 133, 146, 157, 192, 489, 493, 493], "ζ = 1/8*": [19, 19, 35, 93, 93, 101, 101, 111, 111, 122, 125, 133, 133, 135, 135, 146, 158, 191, 489, 493, 493], "ζ = 1/4": [38, 38, 68, 85, 85, 95, 95, 111, 111, 128, 129, 141, 141, 143, 143, 145, 160, 188, 490, 493, 493], "ζ = 3/8*": [54, 54, 77, 77, 88, 88, 97, 109, 109, 130, 133, 142, 150, 150, 152, 152, 164, 185, 491, 492, 492], "ζ = 1/2": [66, 66, 68, 68, 84, 84, 107, 107, 116, 121, 137, 138, 154, 154, 154, 154, 166, 184, 491, 492, 492]}}, "density_of_states": {"bin_width_cm-1": 25, "percent_of_modes": [0, 1, 6, 18, 23, 26, 7, 4, 0, 0, 0, 0, 0, 0, 0, 0, 0, 0, 0, 14]}, "mean_frequency_cm-1": 171, "mean_frequency_by_element_cm-1": {"Hf": 119, "N": 482}, "debye_temperature_of_the_mean_frequency_K": 327, "widest_gap_cm-1": 292, "branch_groups": [{"branches": 18, "range_cm-1": [0, 192], "kinetic_energy_percent": {"Hf": 100}}, {"branches": 3, "range_cm-1": [484, 496], "kinetic_energy_percent": {"N": 98}}], "zero_point_energy_meV_per_atom": 31.7, "vibrational_free_energy_meV_per_atom": {"50 K": 31, "100 K": 26, "200 K": 5, "298 K": -27, "600 K": -169, "1000 K": -415}, "vibrational_entropy_J_per_K_mol_atoms": {"50 K": 4.2, "100 K": 13.6, "200 K": 27.0, "298 K": 35.9, "600 K": 52.6, "1000 K": 65.2}, "isochoric_heat_capacity_J_per_K_mol_atoms": {"50 K": 9.3, "100 K": 17.0, "200 K": 21.5, "298 K": 23.1, "600 K": 24.4, "1000 K": 24.7}, "isochoric_specific_heat_at_298_K_J_per_g_K": 0.149, "mean_on_site_force_constant_N_per_m": {"Hf": 164, "N": 194}, "rms_displacement_along_one_axis_at_298_K_Å": {"Hf": 0.064, "N": 0.068}, "rms_displacement_along_one_axis_at_0_K_Å": {"Hf": 0.03, "N": 0.052}, "rms_displacement_by_axis_at_298_K_Å": {"Hf": {"c": 0.064, "perpendicular to c": 0.064}, "N": {"c": 0.066, "perpendicular to c": 0.069}}}, "structure": {"cell": {"a": 5.569, "c": 5.122}, "sites": [["Hf", "6k", 0.327, 0, 0.2535], ["N", "1a", 0, 0, 0]], "relaxed_in": "r²SCAN", "starting_structure": "a calculated one, made by putting other elements into a structure from the Materials Project or the Crystallography Open Database and relaxing it with the learned potential PET-OMat"}, "ground_state": {"method": "r²SCAN", "program": "dft", "energy_above_hull_meV_per_atom": 11, "magnetic_order": "none"}, "notes_on_the_results": {"notes": ["The zone's boundary is listed only where a wave doubles the cell. The softest mode there has 98% of its kinetic energy on Hf, and moves the atoms mostly perpendicular to c. N moves furthest.", "The remaining notes are on the crystal's structure and ground state.", "The crystal lies 11 meV per atom above another structure of this formula, one from OQMD in space group P-31c."]}, "run_times": {"this_property": ["r²SCAN single point (7 atoms, 768 k-points): 35 s on 4 vCPUs (Intel Xeon).", "r²SCAN single point, 32 runs: from 48 s (7 atoms, 768 k-points) to 9.4 min (28 atoms, 192 k-points) on 16 vCPUs (Intel Xeon), summing to 85 min.", "phonopy, phonon spectrum and thermal properties from given force constants (7 atoms): 2 s on 4 vCPUs (AMD EPYC).", "phonopy, phonon density of states from given force constants (7 atoms): 2 s on 4 vCPUs (AMD EPYC).", "phonopy, phonon dispersion from given force constants (7 atoms): 1 s on 4 vCPUs (AMD EPYC).", "Together these used 23 vCPU-hours."]}}